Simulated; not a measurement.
{"material": "amorphous SiO₂/largely crystalline HfO₂ with an oxide layer of 75% Be and 25% Mg", "family": "dipole layers between amorphous silica and largely crystalline hafnia", "design": {"dopant": "Be", "codopant": "Mg", "share": 25}, "added_cations_1e14_per_cm2": {"Be": 5.44, "Mg": 1.81}, "method": "Learned potentials made this structure. NEP89 quenched the two films, and PET-MAD relaxed them, and then, with every mass set to 25 u, melted the middle of the stack at 5000 K, held it at 3200 K for 4.5 ps, cooled it to 1400 K in 9 ps and then to 100 K, and relaxed it. r²SCAN at 500 eV (PAW, Γ point, dipole correction) then relaxed it for up to 12 steps, towards 0.12 eV/Å. Atoms tagged 0 stayed where the potentials put them, and those tagged 2 moved as one body. The undoped stacks' and crystalline oxides' values were calculated beforehand in the DFT code, with the same PAW files. A threshold shift is the vacuum step of a blank, which is the same stack with a layer of HfO₂, less this stack's.", "check_against_measurements": "This method missed its check: for six elements, differences between mean shifts were 0.32 V off, where 0.25 was allowed and predicting no change gives 0.44. That supports a large change's direction, and not its size. The other quantities are unchecked. No measured shift was compared for Be.", "limits": "There is no silicon channel, gate metal or fixed charge, and the layer was put at the interface by hand. The potentials have no explicit long-range electrostatics. PET-MAD's energies favour large dipoles more than r²SCAN's do, so it probably exaggerates differences between layers. The slab's free faces can set its gap. The melt's height is fixed by an assumed volume for each oxide, which the added thickness mostly repeats.", "note": "This is one small glass. Its step scatters from glass to glass by 0.6 to 1.2 V, depending on the layer, so only the mean of many is a prediction. A state's shares are as the DFT code divides it among the atoms, and another division would give other shares.", "zero_of_the_shifts": "The blank only adds HfO₂ to HfO₂, which should shift nothing, yet its vacuum step lies 0.26 ± 0.05 V from that of the stack with no layer, for an unknown cause. So the zero of these shifts is unsure by about that much, and those from the blank were mostly more negative than the measured ones.", "threshold_shift_of_all_cells_V": {"mean": 0.016, "standard_error": 0.08, "cells": 127, "mean_from_the_stack_with_no_layer": 0.277}, "r2SCAN": {"vacuum_step_hafnia_less_silica_eV": -1.815, "slab_gap_eV": 3.936, "highest_filled_state_shares": {"Si": 0.02, "O": 0.95, "Hf": 0.01, "Be": 0.01, "Mg": 0.0}, "lowest_empty_state_shares": {"Si": 0.0, "O": 0.4, "Hf": 0.6, "Be": 0.0, "Mg": 0.0}, "threshold_shift_V": 0.548, "largest_force_left_eV_per_angstrom": 0.115, "dopants": {"Be": {"effective_coordination_number": 3.47, "oxygen_bond_angstrom": 1.599, "share_of_its_oxygens_on_Si": 0.53, "share_of_its_oxygens_on_Hf": 0.71}, "Mg": {"effective_coordination_number": 4.11, "oxygen_bond_angstrom": 2.022, "share_of_its_oxygens_on_Si": 0.33, "share_of_its_oxygens_on_Hf": 0.89}}, "Si_O_Si_bridges": 40, "oxygens_on_one_Si": 16, "O_O_bonds": 0}, "structure_from_the_learned_potentials": {"cell_angstrom": [10.5, 10.5, 28.0], "elements": "Si O Si O O O O O O Si O O Si O O O Si O O O Si O O O Si O O O O O Si O Si Si Si Si Si Si O O O O O Si Si O O O Si O O Si O Si Si O O Si O Si O O O O Si O O O O O Si O O O O Hf O O O O Hf O O Hf O Hf Hf O O O O O Hf O Hf O Hf O Hf Hf Hf O Hf O Hf O Hf O Hf O O Hf O O Hf O Hf O O O O O O Hf Hf Hf Hf O O O O Hf O O O O O O O O O Hf O O O Be Be Be Be O O O Be Be Mg Mg O O O O", "tags": "1101011001111011100000001111101011110001110010010010100110011011100100011222211212221212111121121112121222112221121122111211122112222222111122121111111111111111", "positions_angstrom": [[7.958, 0.368, 11.332], [4.051, 3.68, 15.146], [9.562, 9.841, 6.694], [10.289, 6.146, 11.347], [8.583, 8.67, 6.086], [9.493, 10.473, 11.03], [4.202, 10.185, 10.0], [3.155, 3.699, 8.249], [9.185, 4.072, 5.989], [4.11, 8.009, 13.406], [1.503, 10.1, 10.23], [0.623, 9.767, 12.83], [7.004, 8.15, 9.955], [2.905, 9.26, 7.982], [2.953, 7.956, 10.38], [5.672, 3.142, 10.181], [2.883, 9.411, 9.622], [1.441, 1.63, 7.685], [7.373, 2.01, 6.169], [2.531, 6.176, 7.699], [7.741, 3.559, 6.62], [5.068, 5.57, 7.979], [2.299, 7.861, 5.759], [6.284, 1.317, 8.44], [0.553, 0.093, 11.447], [1.192, 2.97, 9.916], [6.892, 9.735, 10.616], [9.318, 3.182, 13.324], [4.815, 9.259, 12.606], [8.574, 0.166, 7.711], [6.998, 0.658, 14.455], [7.752, 3.458, 8.276], [0.697, 8.507, 16.714], [6.92, 2.51, 9.359], [4.966, 2.621, 11.548], [4.148, 6.948, 10.786], [7.122, 0.737, 7.184], [2.515, 6.272, 6.082], [0.587, 4.054, 7.705], [1.05, 1.564, 11.987], [1.429, 4.141, 12.238], [3.671, 5.543, 10.122], [2.121, 0.061, 5.781], [1.067, 1.28, 6.116], [8.732, 6.173, 11.686], [4.037, 5.784, 5.605], [10.129, 0.573, 5.782], [7.812, 4.863, 11.355], [3.575, 5.255, 8.533], [0.416, 9.106, 7.206], [7.78, 1.789, 10.553], [7.108, 8.424, 6.785], [7.59, 0.43, 12.912], [5.492, 5.781, 6.419], [1.964, 9.177, 6.656], [5.545, 7.505, 10.183], [2.836, 3.636, 17.576], [1.657, 3.068, 8.421], [7.347, 8.009, 8.345], [1.8, 2.856, 11.374], [8.101, 7.469, 10.9], [6.373, 9.893, 6.626], [4.34, 6.727, 12.406], [1.045, 9.308, 15.335], [1.777, 9.553, 13.915], [0.985, 2.749, 5.407], [1.237, 5.369, 5.533], [5.143, 1.048, 11.925], [6.233, 7.219, 6.153], [6.572, 4.59, 6.092], [0.334, 4.105, 6.104], [2.072, 8.791, 17.618], [1.674, 2.516, 15.132], [2.42, 8.19, 20.773], [0.657, 3.257, 22.588], [4.169, 7.077, 21.059], [5.914, 5.67, 20.574], [0.755, 1.247, 18.869], [5.188, 1.848, 16.908], [7.673, 0.45, 22.524], [5.895, 0.618, 18.426], [4.165, 3.261, 22.586], [0.663, 0.448, 22.53], [4.162, 1.826, 21.061], [10.283, 4.253, 15.94], [0.669, 7.074, 21.066], [9.436, 5.78, 18.064], [7.66, 3.26, 22.584], [3.172, 6.007, 16.685], [0.515, 6.934, 16.518], [7.426, 2.078, 15.022], [4.089, 1.666, 19.018], [9.411, 4.41, 22.161], [0.727, 5.71, 13.838], [6.186, 5.778, 18.459], [2.407, 0.413, 20.576], [9.255, 0.511, 18.381], [4.477, 7.974, 14.988], [0.483, 3.744, 14.106], [2.41, 4.409, 22.161], [2.609, 0.088, 18.53], [5.912, 2.941, 20.766], [0.811, 2.762, 17.056], [4.161, 5.701, 22.527], [0.658, 1.823, 21.059], [4.175, 8.509, 22.588], [7.699, 8.45, 16.745], [0.65, 6.808, 19.006], [5.914, 4.411, 22.155], [7.668, 8.51, 22.586], [5.919, 8.193, 20.764], [4.043, 7.816, 16.953], [9.642, 1.685, 16.927], [9.412, 5.67, 20.58], [2.148, 5.574, 18.463], [2.946, 0.249, 13.965], [9.422, 9.662, 22.157], [9.422, 8.191, 20.772], [7.764, 4.583, 17.909], [0.487, 4.338, 18.389], [2.451, 1.063, 16.878], [0.673, 8.506, 22.593], [4.099, 6.741, 18.896], [3.627, 1.698, 15.387], [7.643, 4.145, 13.226], [7.664, 1.826, 21.055], [5.921, 9.659, 22.156], [7.859, 6.956, 18.928], [4.442, 9.669, 18.03], [5.916, 0.417, 20.574], [7.66, 5.702, 22.533], [7.668, 7.076, 21.06], [4.165, 0.45, 22.529], [2.41, 2.938, 20.776], [9.417, 0.416, 20.569], [2.405, 5.665, 20.578], [5.987, 7.361, 17.13], [8.585, 6.744, 16.396], [5.147, 4.278, 17.579], [9.832, 9.206, 17.354], [0.663, 5.698, 22.538], [2.42, 9.659, 22.161], [7.602, 1.684, 18.919], [9.411, 2.944, 20.768], [6.52, 4.608, 14.862], [4.524, 0.184, 13.209], [3.818, 4.532, 16.525], [4.286, 2.905, 17.916], [0.788, 5.61, 12.314], [5.567, 3.49, 12.809], [5.306, 0.714, 14.464], [7.379, 9.795, 15.324], [5.175, 10.142, 11.137], [5.241, 4.048, 14.267], [9.825, 6.261, 14.987], [6.902, 3.385, 16.435], [2.505, 8.21, 13.418], [3.388, 2.783, 11.399], [7.445, 9.812, 18.187], [8.514, 6.077, 13.363]]}, "structure_after_r2SCAN": {"cell_angstrom": [10.5, 10.5, 28.0], "elements": "Si O Si O O O O O O Si O O Si O O O Si O O O Si O O O Si O O O O O Si O Si Si Si Si Si Si O O O O O Si Si O O O Si O O Si O Si Si O O Si O Si O O O O Si O O O O O Si O O O O Hf O O O O Hf O O Hf O Hf Hf O O O O O Hf O Hf O Hf O Hf Hf Hf O Hf O Hf O Hf O Hf O O Hf O O Hf O Hf O O O O O O Hf Hf Hf Hf O O O O Hf O O O O O O O O O Hf O O O Be Be Be Be O O O Be Be Mg Mg O O O O", "tags": "1101011001111011100000001111101011110001110010010010100110011011100100011222211212221212111121121112121222112221121122111211122112222222111122121111111111111111", "positions_angstrom": [[8.028, 0.369, 11.276], [4.294, 3.826, 15.031], [9.562, 9.841, 6.694], [10.449, 6.151, 11.156], [8.583, 8.67, 6.086], [9.56, 10.485, 10.958], [4.263, 10.211, 9.956], [3.155, 3.699, 8.249], [9.185, 4.072, 5.989], [4.25, 8.087, 13.371], [1.562, 10.139, 10.176], [0.747, 9.777, 12.759], [7.05, 8.158, 9.937], [2.905, 9.26, 7.982], [3.01, 7.993, 10.385], [5.69, 3.195, 10.115], [2.937, 9.437, 9.604], [1.441, 1.63, 7.685], [7.373, 2.01, 6.169], [2.531, 6.176, 7.699], [7.741, 3.559, 6.62], [5.068, 5.57, 7.979], [2.299, 7.861, 5.759], [6.284, 1.317, 8.44], [0.614, 0.118, 11.388], [1.236, 3.019, 9.93], [6.955, 9.743, 10.578], [9.544, 3.384, 13.385], [4.938, 9.316, 12.536], [8.574, 0.166, 7.711], [7.171, 0.719, 14.397], [7.752, 3.458, 8.276], [0.963, 8.69, 16.576], [6.933, 2.516, 9.338], [5.04, 2.665, 11.498], [4.189, 6.966, 10.781], [7.122, 0.737, 7.184], [2.515, 6.272, 6.082], [0.587, 4.054, 7.705], [1.086, 1.578, 11.947], [1.54, 4.176, 12.239], [3.688, 5.564, 10.122], [2.121, 0.061, 5.781], [1.067, 1.28, 6.116], [8.892, 6.184, 11.491], [4.037, 5.784, 5.605], [10.129, 0.573, 5.782], [8.002, 4.847, 11.202], [3.575, 5.255, 8.533], [0.416, 9.106, 7.206], [7.803, 1.804, 10.536], [7.108, 8.424, 6.785], [7.737, 0.398, 12.869], [5.492, 5.781, 6.419], [1.964, 9.177, 6.656], [5.608, 7.499, 10.21], [3.195, 3.681, 17.454], [1.657, 3.068, 8.421], [7.347, 8.009, 8.345], [1.857, 2.873, 11.382], [8.221, 7.494, 10.786], [6.373, 9.893, 6.626], [4.38, 6.77, 12.402], [1.207, 9.643, 15.273], [1.94, 9.74, 13.838], [0.985, 2.749, 5.407], [1.237, 5.369, 5.533], [5.289, 1.098, 11.845], [6.233, 7.219, 6.153], [6.572, 4.59, 6.092], [0.334, 4.105, 6.104], [2.369, 8.916, 17.453], [1.907, 2.725, 15.071], [2.79, 8.27, 20.624], [1.027, 3.337, 22.439], [4.538, 7.156, 20.91], [6.284, 5.75, 20.425], [1.105, 1.349, 18.737], [5.48, 1.959, 16.747], [8.043, 0.53, 22.376], [6.245, 0.722, 18.268], [4.534, 3.341, 22.437], [1.033, 0.528, 22.382], [4.532, 1.906, 20.912], [10.508, 4.499, 16.027], [1.038, 7.154, 20.917], [9.866, 5.798, 17.643], [8.03, 3.339, 22.435], [3.432, 6.087, 16.592], [0.725, 7.166, 16.217], [7.612, 2.176, 14.859], [4.452, 1.76, 18.876], [9.781, 4.489, 22.012], [0.896, 5.932, 13.675], [6.574, 5.864, 18.308], [2.777, 0.493, 20.427], [9.57, 0.602, 18.259], [4.722, 8.053, 14.918], [0.666, 4.024, 14.18], [2.78, 4.488, 22.012], [2.971, 0.174, 18.388], [6.282, 3.021, 20.617], [1.149, 2.791, 17.025], [4.531, 5.78, 22.378], [1.028, 1.903, 20.91], [4.545, 8.589, 22.439], [7.965, 8.512, 16.734], [1.036, 6.835, 18.774], [6.284, 4.49, 22.006], [8.038, 8.589, 22.437], [6.289, 8.273, 20.615], [4.32, 7.888, 16.869], [9.97, 1.77, 16.796], [9.782, 5.749, 20.431], [2.527, 5.568, 18.393], [3.11, 0.428, 13.813], [9.792, 9.742, 22.008], [9.792, 8.271, 20.623], [8.107, 4.695, 17.659], [0.862, 4.348, 18.334], [2.754, 1.162, 16.75], [1.043, 8.586, 22.444], [4.441, 6.824, 18.781], [3.868, 1.854, 15.255], [7.826, 4.205, 13.104], [8.034, 1.905, 20.906], [6.291, 9.738, 22.007], [8.229, 7.056, 18.706], [4.771, 9.762, 17.905], [6.286, 0.496, 20.425], [8.03, 5.782, 22.384], [8.038, 7.156, 20.911], [4.535, 0.53, 22.38], [2.78, 3.017, 20.627], [9.787, 0.496, 20.42], [2.775, 5.745, 20.429], [6.264, 7.428, 17.008], [8.82, 6.886, 16.122], [5.474, 4.384, 17.448], [10.121, 9.313, 17.314], [1.032, 5.778, 22.389], [2.79, 9.739, 22.012], [7.929, 1.804, 18.763], [9.781, 3.024, 20.618], [6.73, 4.746, 14.699], [4.686, 0.256, 13.127], [4.117, 4.637, 16.414], [4.644, 2.99, 17.762], [0.926, 5.644, 12.164], [5.706, 3.551, 12.707], [5.485, 0.762, 14.381], [7.565, 9.931, 15.363], [5.259, 10.179, 11.068], [5.438, 4.208, 14.114], [9.976, 6.773, 14.586], [7.14, 3.51, 16.257], [2.663, 8.354, 13.488], [3.448, 2.766, 11.428], [7.77, 9.899, 18.177], [8.659, 6.183, 13.154]]}, "run_times": ["melt and quench of 2 cells with the learned potential PET-MAD, 64 runs (160 atoms): 1,995 to 9,053 s each on 4 vCPUs (AMD EPYC, Intel Xeon).", "r²SCAN relaxation, 128 runs (160 atoms): 138 to 1,126 s each on 16 vCPUs (AMD EPYC, Intel Xeon).", "HSE06 single point, 4 runs (160 atoms): 583 to 738 s each on 16 vCPUs (Intel Xeon)."]}